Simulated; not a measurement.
{"formula": "YPtSi", "space_group": "I4_1md", "property": "Bader charges", "method": {"name": "r²SCAN, with Bader's analysis of the density", "program": "our DFT code", "known_error": "In our tests on over 100 crystals, our DFT code's and VASP's mean charges of an element differed by 0.01 e in the median, and by about 0.3 e at most, in perchlorates, where our DFT code's match a calculation with all the electrons."}, "notes": ["A Bader charge is not an oxidation state: in a salt it's usually smaller, and in an alloy it also counts how the atoms share the space.", "Our own script averages the atoms' charges, and gives any maximum of the density on a bond between two like atoms of a non-metal or metalloid to those atoms.", "Electrons between the atoms, as in an electride, count as an atom's unless the density has a maximum there.", "The values leave out spin–orbit coupling."], "caution": "The crystal's structure or ground state is in some doubt; see the notes after the results.", "structure": {"cell": {"a": 4.105, "c": 14.263}, "sites": [["Y", "4a", 0, 0, 0], ["Pt", "4a", 0, 0, 0.414], ["Si", "4a", 0, 0, 0.581]], "relaxed_in": "r²SCAN", "starting_structure": "a calculated one from the Alexandria database"}, "values": {"mean_charges_e": {"Y": 1.85, "Pt": -2.22, "Si": 0.37}, "mean_basin_volumes_Å3": {"Y": 15.1, "Pt": 28.5, "Si": 16.5}}, "ground_state": {"method": "r²SCAN", "program": "our DFT code", "energy_above_hull_meV_per_atom": 13, "magnetic_order": "none"}, "notes_on_the_results": {"notes": ["The remaining notes are on the crystal's structure and ground state.", "The crystal lies 13 meV per atom above another structure of this formula, one built by analogy with a form of YPdSi, in space group Pmmn."]}, "run_times": {"this_property": ["Our DFT code, r²SCAN single point with Bader charges (6 atoms, 800 k-points): 33 s on 4 vCPUs (Intel Xeon)."]}}